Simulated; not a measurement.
{"formula": "BaAg6In4", "space_group": "P-6", "property": "Bader charges", "method": {"name": "r²SCAN, with Bader's analysis of the density", "program": "our DFT code", "known_error": "In our tests on over 100 crystals, our DFT code's and VASP's mean charges of an element differed by 0.01 e in the median, and by about 0.3 e at most, in perchlorates, where our DFT code's match a calculation with all the electrons."}, "notes": ["Sites are numbered by element in the order of the structure's list, and are given only where an element's atoms differ by 0.05 e or more.", "A Bader charge is not an oxidation state: in a salt it's usually smaller, and in an alloy it also counts how the atoms share the space.", "Our own script averages the atoms' charges, and gives any maximum of the density on a bond between two like atoms of a non-metal or metalloid to those atoms.", "Electrons between the atoms, as in an electride, count as an atom's unless the density has a maximum there."], "structure": {"cell": {"a": 7.812, "c": 4.727}, "sites": [["Ba", "1a", 0, 0, 0], ["Ag", "3j", 0.4972, 0.0937, 0], ["Ag", "3k", 0.1417, 0.4242, 0.5], ["In", "1c", "1/3", "2/3", 0], ["In", "3k", 0.4006, 0.2674, 0.5]], "relaxed_in": "r²SCAN", "starting_structure": "a calculated one from the Alexandria database"}, "values": {"mean_charges_e": {"Ba": 1.27, "Ag": -0.34, "In": 0.19}, "charges_of_unlike_sites_e": {"In1": 0.37, "In2": 0.13}, "mean_basin_volumes_Å3": {"Ba": 28.2, "Ag": 21.6, "In": 22.9}}, "ground_state": {"method": "r²SCAN", "program": "our DFT code", "energy_above_hull_meV_per_atom": 45, "magnetic_order": "none"}, "run_times": {"this_property": ["Our DFT code, r²SCAN single point with Bader charges (11 atoms, 539 k-points): 14 s on 16 vCPUs (AMD EPYC)."]}}